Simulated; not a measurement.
{"formula": "BaLa2Te3", "space_group": "P-3m1", "property": "electron–phonon coupling and superconductivity", "method": {"name": "Harmonic phonons and their coupling to the electrons by linear response in r²SCAN, without spin–orbit coupling, and then the isotropic Eliashberg equations, with an assumed μ* of 0.13, the conventional value (arXiv:cond-mat/9604124), which we take at the phonons' root mean square energy", "program": "dft", "known_error": "In our tests on 39 superconductors it gave 0.3 to 5.5 times the measured transition temperature, and typically 1.3 times, on 20 its λ was typically 1.5 times the value inferred from experiment, and a few metals that hardly superconduct, or don't, got transitions of up to 12 K."}, "notes": ["The mesh of phonons stands for a supercell 12 Å wide. The electrons' smearing of 0.4 eV, with which the phonons were calculated, can hide a weak charge-density wave. For the sums over the Fermi surface, the phonons and their coupling were interpolated onto a much denser mesh.", "A transition temperature of zero means that none was found down to 0.1 K."], "caution": "Some of these results are doubtful; see the notes after them.", "structure": {"cell": {"a": 4.669, "c": 11.56}, "sites": [["Ba", "1a", 0, 0, 0], ["La", "2d", "1/3", "2/3", 0.3479], ["Te", "1b", 0, 0, 0.5], ["Te", "2d", "1/3", "2/3", 0.8153]], "relaxed_in": "r²SCAN+rVV10", "starting_structure": "a calculated one from the Open Quantum Materials Database"}, "values": {"electron_phonon_coupling_lambda": 0.31, "lambda_by_the_element_that_moves": {"Ba": 0.06, "La": 0.13, "Te": 0.13}, "three_lowest_branches_share_of_lambda_percent": 21, "most_strongly_coupled_share_of_the_zone_that_gives_half_of_lambda_percent": 40, "superconducting_temperature_K": 0.0, "superconducting_temperature_at_other_mu_star_K": {"0.10": 0, "0.16": 0}, "superconducting_temperature_anisotropic_K": 0.0, "sommerfeld_coefficient_with_phonon_enhancement_mJ_per_K2_per_mol_of_formula_units": 9.4, "states_of_both_spins_at_fermi_level_per_eV_per_atom": 0.51, "plasma_energy_eV": 2.7, "root_mean_square_fermi_speed_1e6_m_per_s": 0.45, "coupling_weighted_logarithmic_mean_phonon_energy_meV": 9.5, "coupling_weighted_root_mean_square_phonon_energy_meV": 11, "lambda_times_mean_square_phonon_energy_meV2": 36, "phonon_energy_below_which_half_of_lambda_lies_meV": 9.4, "highest_phonon_energy_meV": 18}, "ground_state": {"method": "r²SCAN+rVV10", "program": "dft", "energy_above_hull_meV_per_atom": 15, "magnetic_order": "none"}, "notes_on_the_results": {"notes": ["The values aren't for the structure given, but for the one to which it relaxes again in r²SCAN without dispersion forces, where its volume is 1.6% larger.", "With an eighth of the points on the mesh for the Fermi surface, λ comes out 2% lower. The full mesh's density of states is within 3% of the converged one. The phonons' own mesh wasn't refined. The phonons were calculated directly at none of the wavevectors that would double the primitive cell, so an instability there could be missed."]}, "run_times": {"this_property": ["r²SCAN single point (6 atoms, 50 k-points): 6 s on 4 vCPUs (Intel Xeon).", "r²SCAN relaxation (6 atoms, 243 k-points, 4 steps): 18 s on 4 vCPUs (Intel Xeon).", "r²SCAN relaxation (6 atoms, 540 k-points, 3 steps): 13 s on 16 vCPUs (Intel Xeon).", "r²SCAN DFPT electron–phonon coupling with its ground state, Boltzmann resistivity and Eliashberg equations (6 atoms, 243 k-points, 9-point q-mesh, 4,608-point fine k- and q-mesh): 12 min on 60 vCPUs (Intel Xeon).", "Together these used 13 vCPU-hours."]}}